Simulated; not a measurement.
{"material": "Cd on In₂AsP(001)", "family": "semiconductors under one contact", "design": {"semiconductor": "In2AsP", "face": "(001)", "contact": "Cd"}, "name": "Cd on In₂AsP(001)", "semiconductor": "In2AsP", "semiconductor_face": "(001)", "contact": "Cd", "contact_structure": "hcp", "contact_space_group": "P6_3/mmc", "spin": "none, so any magnetic order is left out", "terminating_element": null, "segregated_element": null, "method": "Periodic cells of alternating semiconductor and contact, each with two interfaces and its own orientation of the contact, which takes the strain. The learned potential PET-MAD chose each cell's endings and arrangement. Our DFT code then relaxed all but the semiconductor's middle in r²SCAN (PAW, 480 eV). A barrier joins r²SCAN's Fermi level to the bulk's HSE06 band edges through the electrostatic potential in that middle, with spin–orbit coupling in the valence edge. It and the interface energy are means of the cell's two interfaces. The interface energy is against the bulk semiconductor and the strained contact, whose strain energy is the learned potential's, at the chemical potentials given, which are in the middle of any range that is left free, and against the pure element for any added atoms. That with no reservoir has each cell at the potentials that favour it least, of those that the two crystals allow with the difference between the two mixed elements held as given. A relaxation has settled once its forces are under 0.12 eV/Å and the next step promises under 0.03 eV, or once they are under 0.35 eV/Å and two steps have gained under 0.03 eV.", "check_against_measurements": {"summary": "The calculated electron barriers were compared with 84 published values, for cleanly laid metals and a few silicides on 16 semiconductors, and their difference between two semiconductors under one contact was 0.42 eV off (root mean square), or 0.38 eV without two partly finished cases. Diamond, SiC, GaN and ZnO were then set aside, as their barriers had been 0.6 to 1.2 eV off in separate checks of changing the contact, and on the other eleven it was 0.30 eV off, against 0.58 eV for predicting none, with barriers that were 0.16 eV too low on average, and nearly 0.4 eV on ZnS, ZnTe and CdTe. The difference between two contacts on one III–V crystal was worse than predicting none, and so was that between two nitrides or other such compounds on Si or Ge. On Ge, counting a later comparison, six of the seven contacts that were calculated under 0.35 eV measure 0.49 to 0.60. The ordered alloys, InAs, GaSb, AlSb, AlP, BP, BAs, BeTe, CdSe, the polar faces of CdS, compound contacts on any of these but Si and Ge, hole barriers, interface energies and the effect of changing the face are unchecked.", "properties": {"electron barrier": {"bar": "missed, with an error in a change of 0.42 eV, against a bar of 0.40 and 1.50 for predicting no change, once two partly finished cases are counted", "least_change_taken_as_resolved": "0.45 eV"}}, "failed": {"a barrier's change between two contacts on one III–V crystal": "an error in a change of 0.22 eV, against a bar of 0.40 and 0.17 for predicting no change", "a barrier's change between two nitrides or other such compounds on Si or Ge": "an error in a change of 0.36 eV, against a bar of 0.40 and 0.26 for predicting no change"}}, "notes": ["arsenic's chemical potential is against its layers as r²SCAN relaxed them, which lie much further apart than in grey arsenic", "every interface is clean and at 0 K; the search lets the outer 3 to 4 Å of each crystal mix, which for a reactive metal can take up most or all of the contact, as that may be only 11 Å thick", "the search is short and can miss the lowest arrangement, and the barriers have no image lowering or band bending", "the k-mesh is shifted to leave out the zone's centre, so states at a band's very edge aren't sampled; a negative barrier means that the Fermi level lies in the band, and its size is rough", "VASP supplied the band edges' small steps from the k-mesh to the true extrema, and the spin–orbit shift", "the two mixed elements' chemical potentials differ as the energies of formation of InAs and InP do, or as nearly as the contact allows", "In₂AsP is an ordered crystal, which stands for the alloy with equal parts"], "caution": "Some of these results are doubtful; see the notes after them.", "electron_barrier_eV": 0.22, "hole_barrier_eV": 0.53, "hse06_band_gap_eV": 0.75, "interface_energy_J_per_m2": 0.47, "interface_energy_with_no_reservoir_J_per_m2": 0.6, "values_are": "means over the cells", "cells_without_a_result": 0, "barrier_standard_error_eV": 0.08, "barrier_standard_error_is": "from the 0.14 eV by which such a contact's cells usually scatter", "chemical_potentials_against_the_elements_eV": {"In": -0.37, "As": -0.39, "P": -0.37, "Cd": 0.0}, "cells": [{"contact_face": "(10-10)", "contact_strains_percent": [4.0, 1.3], "area_angstrom2": 36.1, "formula": "As10Cd20In16P8", "electron_barrier_eV": 0.35, "hole_barrier_eV": 0.4, "interface_energy_J_per_m2": 0.47, "k_mesh": [4, 4, 1], "largest_force_eV_per_angstrom": 0.05, "relaxation_settled": true, "thickest_mixed_layer_angstrom": 0.0, "contact_atoms": 20, "contact_atoms_over_3.6_angstrom_from_the_semiconductors": 14, "structure_from_the_learned_potential": {"lattice_angstrom": [[4.247, 4.248, 0.0], [-4.247, 4.248, 0.0], [1.067, -1.042, 38.97]], "species": ["Cd", "Cd", "Cd", "Cd", "Cd", "Cd", "As", "As", "In", "In", "P", "P", "In", "In", "As", "As", "In", "In", "P", "P", "In", "In", "As", "As", "In", "In", "P", "P", "In", "In", "As", "As", "In", "In", "P", "P", "In", "In", "As", "As", "Cd", "Cd", "Cd", "Cd", "Cd", "Cd", "Cd", "Cd", "Cd", "Cd", "Cd", "Cd", "Cd", "Cd"], "cartesian_positions_angstrom": [[2.203, 3.651, -14.115], [0.611, 6.302, -14.086], [-0.624, 2.204, -14.1], [-2.195, 4.893, -14.04], [-0.001, 0.02, -11.993], [0.011, 4.253, -11.986], [-2.121, 4.255, -10.518], [2.131, 4.246, -10.511], [2.125, 2.126, -8.956], [2.12, 6.377, -8.96], [0.0, 6.372, -7.501], [0.0, 2.124, -7.501], [0.0, 0.0, -6.048], [0.0, 4.248, -6.048], [2.124, 4.248, -4.501], [-2.124, 4.248, -4.501], [2.124, 2.124, -2.952], [2.124, 6.372, -2.952], [0.0, 6.372, -1.5], [0.0, 2.124, -1.5], [0.0, 0.0, -0.047], [0.0, 4.248, -0.047], [2.124, 4.248, 1.5], [-2.124, 4.248, 1.5], [2.124, 2.124, 3.048], [2.124, 6.372, 3.048], [0.0, 6.372, 4.501], [0.0, 2.124, 4.501], [0.0, 0.0, 5.954], [0.0, 4.248, 5.954], [2.124, 4.248, 7.501], [-2.124, 4.248, 7.501], [2.118, 2.124, 9.057], [2.116, 6.372, 9.056], [-0.007, 6.364, 10.505], [-0.007, 2.119, 10.502], [-0.006, 8.488, 11.958], [-0.006, 4.242, 11.966], [2.123, 4.235, 13.517], [-2.135, 4.242, 13.513], [-2.129, 6.358, 14.994], [-2.119, 2.118, 14.983], [2.751, 4.161, 17.045], [0.074, 5.742, 17.098], [-0.083, 2.732, 17.086], [-2.732, 4.317, 17.116], [1.677, 4.942, 19.658], [-0.385, 7.132, 19.687], [-1.371, 3.873, 19.699], [0.697, 1.699, 19.728], [0.621, 6.017, 22.241], [2.8, 3.956, 22.271], [-2.447, 4.926, 22.279], [-0.369, 2.763, 22.318]]}, "structure_relaxed_in_r2scan": {"lattice_angstrom": [[4.247, 4.248, 0.0], [-4.247, 4.248, 0.0], [1.25, -1.001, 39.276]], "species": ["Cd", "Cd", "Cd", "Cd", "Cd", "Cd", "As", "As", "In", "In", "P", "P", "In", "In", "As", "As", "In", "In", "P", "P", "In", "In", "As", "As", "In", "In", "P", "P", "In", "In", "As", "As", "In", "In", "P", "P", "In", "In", "As", "As", "Cd", "Cd", "Cd", "Cd", "Cd", "Cd", "Cd", "Cd", "Cd", "Cd", "Cd", "Cd", "Cd", "Cd"], "cartesian_positions_angstrom": [[2.197, 3.709, -14.04], [0.575, 6.316, -14.226], [-0.626, 2.203, -14.218], [-2.192, 4.883, -14.064], [0.023, 0.069, -11.95], [0.002, 4.291, -11.981], [-2.104, 4.243, -10.493], [2.129, 4.237, -10.511], [2.126, 2.121, -8.945], [2.123, 6.361, -8.946], [0.0, 6.372, -7.501], [0.0, 2.124, -7.501], [0.0, 0.0, -6.048], [0.0, 4.248, -6.048], [2.124, 4.248, -4.501], [-2.124, 4.248, -4.501], [2.124, 2.124, -2.952], [2.124, 6.372, -2.952], [0.0, 6.372, -1.5], [0.0, 2.124, -1.5], [0.0, 0.0, -0.047], [0.0, 4.248, -0.047], [2.124, 4.248, 1.5], [-2.124, 4.248, 1.5], [2.124, 2.124, 3.048], [2.124, 6.372, 3.048], [0.0, 6.372, 4.501], [0.0, 2.124, 4.501], [0.0, 0.0, 5.954], [0.0, 4.248, 5.954], [2.124, 4.248, 7.501], [-2.124, 4.248, 7.501], [2.12, 2.126, 9.037], [2.118, 6.372, 9.037], [-0.006, 6.38, 10.476], [-0.006, 2.136, 10.474], [-0.007, 8.509, 11.914], [-0.014, 4.258, 11.918], [2.117, 4.282, 13.46], [-2.138, 4.271, 13.476], [-2.064, 6.411, 14.915], [-2.073, 2.148, 14.94], [2.779, 4.238, 17.002], [0.069, 5.781, 17.164], [-0.032, 2.776, 17.139], [-2.685, 4.349, 17.006], [1.638, 4.643, 19.799], [-0.199, 7.078, 19.854], [-1.278, 4.159, 19.736], [0.26, 1.467, 19.796], [0.421, 5.631, 22.409], [3.082, 4.044, 22.443], [-2.483, 4.983, 22.328], [-0.498, 2.74, 22.414]]}}, {"contact_face": "(0001)", "contact_strains_percent": [1.3, -2.5], "area_angstrom2": 90.2, "formula": "As25Cd59In45P25", "electron_barrier_eV": 0.14, "hole_barrier_eV": 0.61, "interface_energy_J_per_m2": 0.43, "rough_electron_barriers_at_the_semiconductors_upper_and_lower_faces_from_the_field_in_its_middle_eV": [0.22, 0.06], "k_mesh": [4, 2, 1], "largest_force_eV_per_angstrom": 0.071, "relaxation_settled": true, "thickest_mixed_layer_angstrom": 0.0, "contact_atoms": 59, "contact_atoms_over_3.6_angstrom_from_the_semiconductors": 48, "structure_from_the_learned_potential": {"lattice_angstrom": [[4.247, 4.248, 0.0], [-12.742, 8.496, 0.0], [-1.791, 0.183, 43.613]], "species": ["Cd", "Cd", "Cd", "Cd", "Cd", "Cd", "Cd", "Cd", "Cd", "Cd", "Cd", "Cd", "Cd", "Cd", "Cd", "Cd", "Cd", "Cd", "P", "P", "P", "P", "P", "In", "In", "In", "In", "In", "As", "As", "As", "As", "As", "In", "In", "In", "In", "In", "P", "P", "P", "P", "P", "In", "In", "In", "In", "In", "As", "As", "As", "As", "As", "In", "In", "In", "In", "In", "P", "P", "P", "P", "P", "In", "In", "In", "In", "In", "As", "As", "As", "As", "As", "In", "In", "In", "In", "In", "P", "P", "P", "P", "P", "In", "In", "In", "In", "In", "As", "As", "As", "As", "As", "In", "In", "In", "In", "In", "P", "P", "P", "P", "P", "In", "In", "In", "In", "In", "As", "As", "As", "As", "As", "Cd", "Cd", "Cd", "Cd", "Cd", "Cd", "Cd", "Cd", "Cd", "Cd", "Cd", "Cd", "Cd", "Cd", "Cd", "Cd", "Cd", "Cd", "Cd", "Cd", "Cd", "Cd", "Cd", "Cd", "Cd", "Cd", "Cd", "Cd", "Cd", "Cd", "Cd", "Cd", "Cd", "Cd", "Cd", "Cd", "Cd", "Cd", "Cd", "Cd", "Cd"], "cartesian_positions_angstrom": [[-2.314, 6.679, -17.836], [-5.208, 7.349, -17.818], [-5.894, 10.209, -17.737], [-7.247, 5.277, -17.729], [1.191, 3.17, -17.46], [-0.903, 1.019, -17.453], [-8.024, 8.1, -17.434], [0.515, 6.004, -17.438], [-4.43, 4.542, -17.511], [-8.708, 10.927, -17.191], [-1.599, 3.925, -17.119], [-10.843, 8.782, -17.18], [-4.252, 8.525, -15.358], [-6.367, 6.382, -14.986], [-2.097, 5.975, -14.922], [-2.128, 2.128, -14.826], [-6.388, 11.006, -14.881], [-10.594, 10.554, -14.781], [-0.025, 6.331, -13.555], [0.001, 2.128, -13.521], [-4.237, 6.396, -13.569], [-8.456, 10.671, -13.502], [-8.489, 6.385, -13.537], [-4.26, 4.193, -12.088], [0.019, 4.242, -12.053], [-0.018, 0.035, -12.032], [-8.474, 8.564, -12.045], [-4.24, 8.507, -12.0], [-2.13, 4.254, -10.536], [-10.613, 8.504, -10.516], [-6.351, 4.255, -10.502], [-6.369, 8.496, -10.488], [2.12, 4.257, -10.486], [-6.372, 10.642, -8.95], [-2.123, 6.359, -8.958], [-6.37, 6.372, -8.939], [2.124, 2.129, -8.95], [-2.127, 2.143, -8.955], [-8.495, 6.372, -7.501], [0.0, 6.372, -7.501], [-4.247, 6.372, -7.501], [-8.495, 10.62, -7.501], [0.0, 2.124, -7.501], [-8.495, 8.496, -6.048], [-4.247, 4.248, -6.048], [-4.247, 8.496, -6.048], [0.0, 0.0, -6.048], [0.0, 4.248, -6.048], [-10.618, 8.496, -4.501], [-6.371, 4.248, -4.501], [-6.371, 8.496, -4.501], [2.124, 4.248, -4.501], [-2.124, 4.248, -4.501], [-6.371, 10.62, -2.952], [-2.124, 6.372, -2.952], [-6.371, 6.372, -2.952], [2.124, 2.124, -2.952], [-2.124, 2.124, -2.952], [-8.495, 6.372, -1.5], [0.0, 6.372, -1.5], [-4.247, 6.372, -1.5], [-8.495, 10.62, -1.5], [0.0, 2.124, -1.5], [-8.495, 8.496, -0.047], [-4.247, 4.248, -0.047], [-4.247, 8.496, -0.047], [0.0, 0.0, -0.047], [0.0, 4.248, -0.047], [-10.618, 8.496, 1.5], [-6.371, 4.248, 1.5], [-6.371, 8.496, 1.5], [2.124, 4.248, 1.5], [-2.124, 4.248, 1.5], [-6.371, 10.62, 3.048], [-2.124, 6.372, 3.048], [-6.371, 6.372, 3.048], [2.124, 2.124, 3.048], [-2.124, 2.124, 3.048], [-8.495, 6.372, 4.501], [0.0, 6.372, 4.501], [-4.247, 6.372, 4.501], [-8.495, 10.62, 4.501], [0.0, 2.124, 4.501], [-8.495, 8.496, 5.954], [-4.247, 4.248, 5.954], [-4.247, 8.496, 5.954], [0.0, 0.0, 5.954], [0.0, 4.248, 5.954], [-10.618, 8.496, 7.501], [-6.371, 4.248, 7.501], [-6.371, 8.496, 7.501], [2.124, 4.248, 7.501], [-2.124, 4.248, 7.501], [-6.397, 10.617, 9.059], [-2.125, 6.372, 9.054], [-6.372, 6.376, 9.048], [2.124, 2.123, 9.053], [-2.12, 2.125, 9.05], [0.001, 2.108, 10.503], [0.006, 6.366, 10.496], [-8.502, 6.37, 10.485], [-4.252, 6.378, 10.5], [-8.512, 10.598, 10.525], [0.019, 4.237, 11.944], [-8.493, 12.737, 11.97], [-4.26, 4.245, 11.942], [-8.534, 8.458, 11.98], [-4.239, 8.511, 11.948], [-2.118, 4.272, 13.476], [-6.375, 8.526, 13.485], [2.122, 4.243, 13.534], [-10.649, 8.438, 13.579], [-2.123, 8.456, 13.525], [-6.19, 6.381, 14.846], [-10.598, 10.595, 14.946], [-2.178, 2.154, 14.912], [-6.669, 10.565, 15.028], [-2.014, 6.353, 14.985], [-8.185, 8.667, 17.15], [-8.793, 11.538, 17.17], [-1.813, 4.342, 17.216], [-4.629, 5.109, 17.135], [-5.297, 8.016, 17.207], [0.262, 6.507, 17.338], [1.031, 3.706, 17.371], [-7.471, 5.856, 17.505], [-10.971, 9.368, 17.65], [-1.068, 1.539, 17.653], [-2.536, 7.264, 17.727], [-6.016, 10.79, 17.88], [-4.849, 9.679, 20.468], [-6.252, 4.748, 20.254], [-6.978, 7.588, 20.152], [-4.172, 6.836, 20.268], [-1.316, 6.119, 20.35], [1.482, 5.431, 20.314], [0.069, 0.488, 20.534], [-3.442, 4.01, 20.181], [-0.628, 3.306, 20.358], [2.206, 2.62, 20.295], [-7.734, 10.401, 20.351], [-9.816, 8.294, 20.411], [-6.021, 10.865, 23.232], [-7.406, 5.882, 23.112], [-8.151, 8.729, 23.125], [-5.296, 7.999, 23.111], [-2.438, 7.292, 23.082], [0.378, 6.593, 23.244], [-1.052, 1.635, 23.454], [-4.575, 5.143, 23.155], [-1.772, 4.461, 23.302], [1.06, 3.766, 23.27], [-8.874, 11.565, 23.232], [-10.98, 9.445, 23.376]]}, "structure_relaxed_in_r2scan": {"lattice_angstrom": [[4.247, 4.248, 0.0], [-12.742, 8.496, 0.0], [-1.793, 0.222, 43.505]], "species": ["Cd", "Cd", "Cd", "Cd", "Cd", "Cd", "Cd", "Cd", "Cd", "Cd", "Cd", "Cd", "Cd", "Cd", "Cd", "Cd", "Cd", "Cd", "P", "P", "P", "P", "P", "In", "In", "In", "In", "In", "As", "As", "As", "As", "As", "In", "In", "In", "In", "In", "P", "P", "P", "P", "P", "In", "In", "In", "In", "In", "As", "As", "As", "As", "As", "In", "In", "In", "In", "In", "P", "P", "P", "P", "P", "In", "In", "In", "In", "In", "As", "As", "As", "As", "As", "In", "In", "In", "In", "In", "P", "P", "P", "P", "P", "In", "In", "In", "In", "In", "As", "As", "As", "As", "As", "In", "In", "In", "In", "In", "P", "P", "P", "P", "P", "In", "In", "In", "In", "In", "As", "As", "As", "As", "As", "Cd", "Cd", "Cd", "Cd", "Cd", "Cd", "Cd", "Cd", "Cd", "Cd", "Cd", "Cd", "Cd", "Cd", "Cd", "Cd", "Cd", "Cd", "Cd", "Cd", "Cd", "Cd", "Cd", "Cd", "Cd", "Cd", "Cd", "Cd", "Cd", "Cd", "Cd", "Cd", "Cd", "Cd", "Cd", "Cd", "Cd", "Cd", "Cd", "Cd", "Cd"], "cartesian_positions_angstrom": [[-2.268, 6.64, -17.866], [-5.19, 7.315, -17.85], [-5.881, 10.175, -17.752], [-7.193, 5.216, -17.698], [1.195, 3.16, -17.504], [-0.894, 1.03, -17.527], [-8.01, 8.068, -17.583], [0.545, 5.989, -17.495], [-4.369, 4.49, -17.892], [-8.708, 10.911, -17.18], [-1.598, 3.94, -16.999], [-10.819, 8.773, -17.191], [-4.264, 8.491, -15.364], [-6.386, 6.334, -15.029], [-2.144, 5.736, -14.844], [-2.135, 2.365, -14.737], [-6.395, 10.944, -14.899], [-10.618, 10.451, -14.798], [-0.059, 6.355, -13.549], [0.012, 2.126, -13.48], [-4.274, 6.416, -13.578], [-8.475, 10.676, -13.519], [-8.491, 6.405, -13.545], [-4.285, 4.203, -12.08], [0.035, 4.262, -12.056], [-0.017, 0.026, -12.03], [-8.479, 8.567, -12.064], [-4.257, 8.526, -12.009], [-2.134, 4.262, -10.538], [-10.608, 8.503, -10.51], [-6.37, 4.258, -10.494], [-6.382, 8.502, -10.488], [2.123, 4.258, -10.472], [-6.37, 10.639, -8.952], [-2.124, 6.36, -8.959], [-6.371, 6.377, -8.943], [2.124, 2.124, -8.951], [-2.125, 2.149, -8.959], [-8.495, 6.372, -7.501], [0.0, 6.372, -7.501], [-4.247, 6.372, -7.501], [-8.495, 10.62, -7.501], [0.0, 2.124, -7.501], [-8.495, 8.496, -6.048], [-4.247, 4.248, -6.048], [-4.247, 8.496, -6.048], [0.0, 0.0, -6.048], [0.0, 4.248, -6.048], [-10.618, 8.496, -4.501], [-6.371, 4.248, -4.501], [-6.371, 8.496, -4.501], [2.124, 4.248, -4.501], [-2.124, 4.248, -4.501], [-6.371, 10.62, -2.952], [-2.124, 6.372, -2.952], [-6.371, 6.372, -2.952], [2.124, 2.124, -2.952], [-2.124, 2.124, -2.952], [-8.495, 6.372, -1.5], [0.0, 6.372, -1.5], [-4.247, 6.372, -1.5], [-8.495, 10.62, -1.5], [0.0, 2.124, -1.5], [-8.495, 8.496, -0.047], [-4.247, 4.248, -0.047], [-4.247, 8.496, -0.047], [0.0, 0.0, -0.047], [0.0, 4.248, -0.047], [-10.618, 8.496, 1.5], [-6.371, 4.248, 1.5], [-6.371, 8.496, 1.5], [2.124, 4.248, 1.5], [-2.124, 4.248, 1.5], [-6.371, 10.62, 3.048], [-2.124, 6.372, 3.048], [-6.371, 6.372, 3.048], [2.124, 2.124, 3.048], [-2.124, 2.124, 3.048], [-8.495, 6.372, 4.501], [0.0, 6.372, 4.501], [-4.247, 6.372, 4.501], [-8.495, 10.62, 4.501], [0.0, 2.124, 4.501], [-8.495, 8.496, 5.954], [-4.247, 4.248, 5.954], [-4.247, 8.496, 5.954], [0.0, 0.0, 5.954], [0.0, 4.248, 5.954], [-10.618, 8.496, 7.501], [-6.371, 4.248, 7.501], [-6.371, 8.496, 7.501], [2.124, 4.248, 7.501], [-2.124, 4.248, 7.501], [-6.4, 10.615, 9.064], [-2.122, 6.371, 9.06], [-6.369, 6.374, 9.051], [2.14, 2.122, 9.061], [-2.127, 2.122, 9.053], [0.003, 2.109, 10.494], [0.004, 6.355, 10.515], [-8.501, 6.358, 10.492], [-4.252, 6.371, 10.513], [-8.504, 10.592, 10.553], [0.013, 4.213, 11.968], [-8.489, 12.755, 11.982], [-4.255, 4.241, 11.96], [-8.526, 8.428, 12.005], [-4.247, 8.504, 11.966], [-2.122, 4.227, 13.515], [-6.367, 8.51, 13.532], [2.124, 4.194, 13.541], [-10.651, 8.414, 13.594], [-2.12, 8.449, 13.532], [-6.235, 6.35, 14.899], [-10.371, 10.555, 14.974], [-2.254, 2.084, 14.942], [-6.98, 10.554, 14.994], [-1.965, 6.339, 14.976], [-8.183, 8.696, 17.131], [-8.778, 11.579, 17.17], [-1.776, 4.352, 17.145], [-4.605, 5.148, 17.179], [-5.29, 8.082, 17.11], [0.278, 6.542, 17.402], [1.06, 3.738, 17.486], [-7.443, 5.887, 17.614], [-10.962, 9.379, 17.752], [-1.019, 1.578, 17.68], [-2.551, 7.297, 17.699], [-5.97, 10.838, 17.867], [-4.856, 9.704, 20.455], [-6.245, 4.775, 20.184], [-6.968, 7.64, 20.157], [-4.169, 6.858, 20.275], [-1.308, 6.125, 20.224], [1.49, 5.453, 20.224], [0.065, 0.531, 20.599], [-3.426, 4.042, 20.125], [-0.637, 3.327, 20.451], [2.217, 2.66, 20.237], [-7.734, 10.446, 20.298], [-9.816, 8.34, 20.454], [-6.028, 10.863, 23.221], [-7.405, 5.906, 22.992], [-8.159, 8.745, 23.04], [-5.279, 8.028, 23.063], [-2.43, 7.288, 22.9], [0.4, 6.604, 23.03], [-1.056, 1.639, 23.391], [-4.565, 5.157, 22.968], [-1.793, 4.481, 23.354], [1.052, 3.781, 23.114], [-8.873, 11.578, 23.142], [-10.987, 9.483, 23.356]]}}, {"contact_face": "(0001)", "contact_strains_percent": [-0.8, -4.5], "area_angstrom2": 108.3, "formula": "As30Cd82In52P24", "electron_barrier_eV": 0.16, "hole_barrier_eV": 0.59, "interface_energy_J_per_m2": 0.51, "k_mesh": [4, 2, 1], "largest_force_eV_per_angstrom": 0.058, "relaxation_settled": true, "thickest_mixed_layer_angstrom": 0.0, "contact_atoms": 82, "contact_atoms_over_3.6_angstrom_from_the_semiconductors": 65, "structure_from_the_learned_potential": {"lattice_angstrom": [[0.0, 8.496, 0.0], [-12.742, -4.248, 0.0], [1.965, -3.249, 44.039]], "species": ["Cd", "Cd", "Cd", "Cd", "Cd", "Cd", "Cd", "Cd", "Cd", "Cd", "Cd", "Cd", "Cd", "Cd", "Cd", "Cd", "Cd", "Cd", "Cd", "Cd", "Cd", "Cd", "Cd", "Cd", "Cd", "Cd", "Cd", "Cd", "Cd", "Cd", "In", "In", "In", "In", "As", "As", "As", "As", "As", "As", "In", "In", "In", "In", "In", "In", "P", "P", "P", "P", "P", "P", "In", "In", "In", "In", "In", "In", "As", "As", "As", "As", "As", "As", "In", "In", "In", "In", "In", "In", "P", "P", "P", "P", "P", "P", "In", "In", "In", "In", "In", "In", "As", "As", "As", "As", "As", "As", "In", "In", "In", "In", "In", "In", "P", "P", "P", "P", "P", "P", "In", "In", "In", "In", "In", "In", "As", "As", "As", "As", "As", "As", "In", "In", "In", "In", "In", "In", "P", "P", "P", "P", "P", "P", "In", "In", "In", "In", "In", "In", "As", "As", "As", "As", "As", "As", "Cd", "Cd", "Cd", "Cd", "Cd", "Cd", "Cd", "Cd", "Cd", "Cd", "Cd", "Cd", "Cd", "Cd", "Cd", "Cd", "Cd", "Cd", "Cd", "Cd", "Cd", "Cd", "Cd", "Cd", "Cd", "Cd", "Cd", "Cd", "Cd", "Cd", "Cd", "Cd", "Cd", "Cd", "Cd", "Cd", "Cd", "Cd", "Cd", "Cd", "Cd", "Cd", "Cd", "Cd", "Cd", "Cd", "Cd", "Cd", "Cd", "Cd", "Cd", "Cd"], "cartesian_positions_angstrom": [[-12.28, 3.624, -17.493], [-7.167, 0.764, -17.903], [-7.222, 3.644, -17.807], [-12.245, 0.795, -17.485], [-4.618, -0.636, -17.401], [-4.675, 2.192, -17.181], [-9.712, 5.03, -17.304], [-4.601, 5.019, -17.368], [-9.702, -0.62, -17.537], [-12.218, -2.041, -16.914], [-7.16, -2.04, -16.998], [-9.611, 2.172, -16.919], [-2.061, 6.432, -16.984], [-2.045, 3.611, -16.885], [-2.043, 0.772, -16.874], [-5.564, 3.605, -14.674], [-5.575, 0.738, -14.702], [-10.92, 3.653, -14.567], [-8.223, 5.008, -14.431], [-10.932, 0.642, -14.615], [-8.252, -0.677, -14.492], [-2.92, 4.856, -14.256], [-8.138, 2.155, -14.252], [-2.915, -0.533, -14.298], [-1.386, 2.167, -14.237], [-5.534, 6.425, -14.051], [-10.901, -2.091, -13.91], [-0.541, 6.395, -14.03], [-0.015, 0.35, -12.253], [-0.023, 3.93, -12.233], [-4.238, 0.652, -11.932], [-4.24, 3.583, -11.92], [-8.543, 3.654, -11.764], [-8.545, 0.59, -11.78], [-2.058, 0.023, -10.586], [-2.068, 4.239, -10.575], [-10.74, 4.264, -10.531], [-10.738, -0.006, -10.532], [-6.35, 4.261, -10.489], [-6.35, -0.01, -10.498], [-10.607, -2.119, -8.961], [-10.655, 2.131, -8.955], [-6.367, -2.119, -8.925], [-6.366, 2.125, -8.906], [-2.122, 6.383, -9.006], [-2.109, 2.128, -8.964], [-8.495, -2.124, -7.501], [-8.495, 2.124, -7.501], [-4.247, 6.372, -7.501], [-4.247, 2.124, -7.501], [0.0, 6.372, -7.501], [0.0, 2.124, -7.501], [-8.495, 0.0, -6.048], [-8.495, 4.248, -6.048], [-4.247, 0.0, -6.048], [-4.247, 4.248, -6.048], [0.0, 0.0, -6.048], [0.0, 4.248, -6.048], [-10.618, 0.0, -4.501], [-10.618, 4.248, -4.501], [-6.371, 0.0, -4.501], [-6.371, 4.248, -4.501], [-2.124, 0.0, -4.501], [-2.124, 4.248, -4.501], [-10.618, -2.124, -2.952], [-10.618, 2.124, -2.952], [-6.371, -2.124, -2.952], [-6.371, 2.124, -2.952], [-2.124, 6.372, -2.952], [-2.124, 2.124, -2.952], [-8.495, -2.124, -1.5], [-8.495, 2.124, -1.5], [-4.247, 6.372, -1.5], [-4.247, 2.124, -1.5], [0.0, 6.372, -1.5], [0.0, 2.124, -1.5], [-8.495, 0.0, -0.047], [-8.495, 4.248, -0.047], [-4.247, 0.0, -0.047], [-4.247, 4.248, -0.047], [0.0, 0.0, -0.047], [0.0, 4.248, -0.047], [-10.618, 0.0, 1.5], [-10.618, 4.248, 1.5], [-6.371, 0.0, 1.5], [-6.371, 4.248, 1.5], [-2.124, 0.0, 1.5], [-2.124, 4.248, 1.5], [-10.618, -2.124, 3.048], [-10.618, 2.124, 3.048], [-6.371, -2.124, 3.048], [-6.371, 2.124, 3.048], [-2.124, 6.372, 3.048], [-2.124, 2.124, 3.048], [-8.495, -2.124, 4.501], [-8.495, 2.124, 4.501], [-4.247, 6.372, 4.501], [-4.247, 2.124, 4.501], [0.0, 6.372, 4.501], [0.0, 2.124, 4.501], [-8.495, 0.0, 5.954], [-8.495, 4.248, 5.954], [-4.247, 0.0, 5.954], [-4.247, 4.248, 5.954], [0.0, 0.0, 5.954], [0.0, 4.248, 5.954], [-10.618, 0.0, 7.501], [-10.618, 4.248, 7.501], [-6.371, 0.0, 7.501], [-6.371, 4.248, 7.501], [-2.124, 0.0, 7.501], [-2.124, 4.248, 7.501], [-10.626, -2.12, 9.049], [-10.628, 2.121, 9.042], [-6.378, -2.122, 9.044], [-6.368, 2.125, 9.049], [-2.132, 6.369, 9.047], [-2.126, 2.126, 9.05], [-8.502, -2.106, 10.496], [-8.506, 2.11, 10.487], [-12.748, 2.062, 10.503], [-12.747, -2.114, 10.516], [-4.252, 6.373, 10.505], [-4.242, 2.144, 10.515], [-12.74, 4.213, 11.874], [-8.413, 4.247, 11.886], [-4.286, 0.007, 11.942], [-8.52, 0.009, 11.969], [-4.234, 4.267, 11.983], [-0.028, 4.225, 12.038], [-10.592, 4.149, 13.511], [-2.119, -0.041, 13.511], [-10.622, -0.065, 13.571], [-6.365, 4.235, 13.532], [-2.159, 4.296, 13.606], [-6.382, 0.041, 13.531], [-2.297, 2.134, 14.954], [-9.988, -2.176, 14.9], [-10.017, 2.015, 14.95], [-6.755, -2.09, 14.872], [-6.72, 2.125, 14.998], [-2.114, 6.383, 15.129], [-12.575, -4.074, 15.316], [-8.487, 3.159, 17.187], [-3.436, 0.278, 17.08], [-8.436, -2.507, 17.3], [-0.76, 4.562, 17.477], [-3.366, 3.12, 17.624], [-8.487, 0.33, 17.059], [-5.821, 4.506, 16.996], [-10.954, -1.081, 17.897], [-0.784, 1.734, 17.629], [-5.916, -1.096, 17.657], [-3.412, 5.972, 17.811], [-0.806, 7.354, 17.757], [-10.948, 1.723, 18.203], [-10.899, 4.554, 17.97], [-5.934, 1.747, 17.94], [-0.14, 3.159, 20.611], [-0.177, 5.986, 21.05], [-2.675, 4.545, 20.456], [-5.29, 3.162, 20.659], [-7.895, 1.727, 20.314], [-10.31, 0.298, 20.975], [-0.111, 0.278, 20.402], [-2.685, 7.403, 20.537], [-5.298, 5.956, 20.487], [-7.851, 4.538, 19.997], [-10.284, 3.167, 21.143], [-2.718, 1.717, 20.64], [-5.274, 0.297, 20.575], [-7.883, -1.112, 20.139], [-10.351, -2.532, 20.92], [-11.11, -1.164, 23.794], [-11.128, 1.679, 23.742], [-0.902, 4.456, 24.017], [-3.463, 3.079, 23.832], [-6.013, 1.669, 23.293], [-8.468, 0.211, 24.01], [-11.124, 4.497, 24.038], [-0.925, 7.358, 24.323], [-3.345, 5.905, 23.273], [-5.991, 4.494, 23.54], [-8.533, 3.07, 23.864], [-0.88, 1.616, 23.289], [-3.423, 0.226, 23.734], [-6.004, -1.168, 23.244], [-8.539, -2.586, 23.397]]}, "structure_relaxed_in_r2scan": {"lattice_angstrom": [[0.0, 8.496, 0.0], [-12.742, -4.248, 0.0], [2.019, -3.18, 43.979]], "species": ["Cd", "Cd", "Cd", "Cd", "Cd", "Cd", "Cd", "Cd", "Cd", "Cd", "Cd", "Cd", "Cd", "Cd", "Cd", "Cd", "Cd", "Cd", "Cd", "Cd", "Cd", "Cd", "Cd", "Cd", "Cd", "Cd", "Cd", "Cd", "Cd", "Cd", "In", "In", "In", "In", "As", "As", "As", "As", "As", "As", "In", "In", "In", "In", "In", "In", "P", "P", "P", "P", "P", "P", "In", "In", "In", "In", "In", "In", "As", "As", "As", "As", "As", "As", "In", "In", "In", "In", "In", "In", "P", "P", "P", "P", "P", "P", "In", "In", "In", "In", "In", "In", "As", "As", "As", "As", "As", "As", "In", "In", "In", "In", "In", "In", "P", "P", "P", "P", "P", "P", "In", "In", "In", "In", "In", "In", "As", "As", "As", "As", "As", "As", "In", "In", "In", "In", "In", "In", "P", "P", "P", "P", "P", "P", "In", "In", "In", "In", "In", "In", "As", "As", "As", "As", "As", "As", "Cd", "Cd", "Cd", "Cd", "Cd", "Cd", "Cd", "Cd", "Cd", "Cd", "Cd", "Cd", "Cd", "Cd", "Cd", "Cd", "Cd", "Cd", "Cd", "Cd", "Cd", "Cd", "Cd", "Cd", "Cd", "Cd", "Cd", "Cd", "Cd", "Cd", "Cd", "Cd", "Cd", "Cd", "Cd", "Cd", "Cd", "Cd", "Cd", "Cd", "Cd", "Cd", "Cd", "Cd", "Cd", "Cd", "Cd", "Cd", "Cd", "Cd", "Cd", "Cd"], "cartesian_positions_angstrom": [[-12.298, 3.61, -17.466], [-7.172, 0.756, -17.828], [-7.219, 3.643, -17.828], [-12.269, 0.771, -17.431], [-4.628, -0.654, -17.349], [-4.672, 2.186, -17.192], [-9.719, 5.007, -17.312], [-4.618, 5.018, -17.275], [-9.707, -0.636, -17.519], [-12.23, -2.059, -16.986], [-7.191, -2.062, -16.975], [-9.61, 2.159, -16.936], [-2.064, 6.423, -16.957], [-2.066, 3.595, -16.988], [-2.056, 0.766, -16.909], [-5.593, 3.59, -14.687], [-5.585, 0.743, -14.724], [-10.872, 3.618, -14.562], [-8.25, 5.037, -14.415], [-10.898, 0.651, -14.628], [-8.254, -0.689, -14.494], [-2.908, 4.841, -14.322], [-8.149, 2.161, -14.23], [-2.893, -0.536, -14.322], [-1.476, 2.185, -14.221], [-5.517, 6.417, -14.16], [-10.997, -2.102, -14.0], [-0.539, 6.386, -14.013], [-0.021, 0.342, -12.294], [-0.009, 3.948, -12.269], [-4.226, 0.654, -11.971], [-4.211, 3.597, -11.958], [-8.53, 3.687, -11.755], [-8.523, 0.579, -11.791], [-2.058, 0.02, -10.584], [-2.052, 4.246, -10.57], [-10.75, 4.261, -10.532], [-10.73, 0.008, -10.536], [-6.32, 4.261, -10.486], [-6.326, -0.004, -10.495], [-10.6, -2.116, -8.973], [-10.655, 2.132, -8.958], [-6.366, -2.12, -8.93], [-6.365, 2.126, -8.915], [-2.126, 6.381, -9.008], [-2.103, 2.129, -8.975], [-8.495, -2.124, -7.501], [-8.495, 2.124, -7.501], [-4.247, 6.372, -7.501], [-4.247, 2.124, -7.501], [0.0, 6.372, -7.501], [0.0, 2.124, -7.501], [-8.495, 0.0, -6.048], [-8.495, 4.248, -6.048], [-4.247, 0.0, -6.048], [-4.247, 4.248, -6.048], [0.0, 0.0, -6.048], [0.0, 4.248, -6.048], [-10.618, 0.0, -4.501], [-10.618, 4.248, -4.501], [-6.371, 0.0, -4.501], [-6.371, 4.248, -4.501], [-2.124, 0.0, -4.501], [-2.124, 4.248, -4.501], [-10.618, -2.124, -2.952], [-10.618, 2.124, -2.952], [-6.371, -2.124, -2.952], [-6.371, 2.124, -2.952], [-2.124, 6.372, -2.952], [-2.124, 2.124, -2.952], [-8.495, -2.124, -1.5], [-8.495, 2.124, -1.5], [-4.247, 6.372, -1.5], [-4.247, 2.124, -1.5], [0.0, 6.372, -1.5], [0.0, 2.124, -1.5], [-8.495, 0.0, -0.047], [-8.495, 4.248, -0.047], [-4.247, 0.0, -0.047], [-4.247, 4.248, -0.047], [0.0, 0.0, -0.047], [0.0, 4.248, -0.047], [-10.618, 0.0, 1.5], [-10.618, 4.248, 1.5], [-6.371, 0.0, 1.5], [-6.371, 4.248, 1.5], [-2.124, 0.0, 1.5], [-2.124, 4.248, 1.5], [-10.618, -2.124, 3.048], [-10.618, 2.124, 3.048], [-6.371, -2.124, 3.048], [-6.371, 2.124, 3.048], [-2.124, 6.372, 3.048], [-2.124, 2.124, 3.048], [-8.495, -2.124, 4.501], [-8.495, 2.124, 4.501], [-4.247, 6.372, 4.501], [-4.247, 2.124, 4.501], [0.0, 6.372, 4.501], [0.0, 2.124, 4.501], [-8.495, 0.0, 5.954], [-8.495, 4.248, 5.954], [-4.247, 0.0, 5.954], [-4.247, 4.248, 5.954], [0.0, 0.0, 5.954], [0.0, 4.248, 5.954], [-10.618, 0.0, 7.501], [-10.618, 4.248, 7.501], [-6.371, 0.0, 7.501], [-6.371, 4.248, 7.501], [-2.124, 0.0, 7.501], [-2.124, 4.248, 7.501], [-10.625, -2.124, 9.057], [-10.628, 2.123, 9.051], [-6.373, -2.124, 9.053], [-6.362, 2.125, 9.057], [-2.132, 6.369, 9.051], [-2.127, 2.125, 9.053], [-8.498, -2.109, 10.506], [-8.5, 2.122, 10.493], [-12.754, 2.073, 10.504], [-12.751, -2.116, 10.516], [-4.251, 6.37, 10.51], [-4.238, 2.14, 10.519], [-12.742, 4.219, 11.899], [-8.407, 4.251, 11.927], [-4.267, 0.002, 11.956], [-8.512, 0.014, 11.978], [-4.23, 4.264, 11.997], [-0.033, 4.228, 12.031], [-10.605, 4.174, 13.517], [-2.112, -0.042, 13.548], [-10.633, -0.02, 13.552], [-6.347, 4.234, 13.571], [-2.151, 4.281, 13.611], [-6.367, 0.056, 13.527], [-2.286, 2.132, 15.008], [-9.983, -2.129, 14.89], [-10.004, 2.046, 14.971], [-6.815, -2.066, 14.879], [-6.789, 2.114, 15.021], [-2.066, 6.362, 15.157], [-12.55, -4.081, 15.386], [-8.503, 3.128, 17.249], [-3.477, 0.253, 17.058], [-8.459, -2.547, 17.277], [-0.765, 4.536, 17.398], [-3.379, 3.092, 17.673], [-8.514, 0.286, 17.01], [-5.848, 4.472, 16.931], [-10.964, -1.101, 17.952], [-0.792, 1.718, 17.683], [-5.939, -1.131, 17.728], [-3.438, 5.942, 17.8], [-0.813, 7.329, 17.805], [-10.97, 1.694, 18.18], [-10.892, 4.534, 18.096], [-5.928, 1.719, 17.915], [-0.139, 3.163, 20.592], [-0.18, 5.987, 21.049], [-2.668, 4.545, 20.368], [-5.291, 3.166, 20.675], [-7.904, 1.732, 20.224], [-10.323, 0.305, 20.894], [-0.115, 0.275, 20.426], [-2.692, 7.407, 20.489], [-5.284, 5.952, 20.484], [-7.848, 4.545, 20.04], [-10.281, 3.169, 21.154], [-2.706, 1.726, 20.69], [-5.268, 0.31, 20.546], [-7.88, -1.105, 20.126], [-10.337, -2.525, 20.92], [-11.088, -1.149, 23.788], [-11.116, 1.694, 23.697], [-0.887, 4.459, 24.045], [-3.441, 3.093, 23.872], [-6.01, 1.69, 23.264], [-8.471, 0.23, 23.966], [-11.113, 4.517, 24.031], [-0.91, 7.368, 24.282], [-3.318, 5.908, 23.217], [-5.965, 4.512, 23.569], [-8.521, 3.096, 23.91], [-0.869, 1.638, 23.276], [-3.4, 0.237, 23.706], [-5.974, -1.157, 23.238], [-8.531, -2.568, 23.373]]}}], "notes_on_the_results": {"notes": ["in cells 1 and 2 the two interfaces together are rich in the semiconductor's anions, as the search could choose among a face's endings and add atoms; a real contact with fewer to draw on could have another barrier", "at electron barriers under 0.10 eV the Fermi level is inside r²SCAN's own conduction band, whose electrons may hold the barrier up", "the search could add or remove atoms at the chemical potentials given, as if from a reservoir, and the interface energy includes what that gained; had the two crystals been their only source, with pure elements left over or the alloy's proportions shifted, the same cells would give 0.60 J/m², or less if those elements reacted in turn", "along (001) this ordered alloy is a stack of pure planes, and the search tried only three of each face's four endings, so which parent compound's layer meets the contact, and a surplus of up to a plane, may come from that limit or from only a slight preference"]}, "run_times": ["structure search with the learned potential PET-MAD, 3 runs (54 to 188 atoms): 374 to 1,293 s each on 16 vCPUs (AMD EPYC, Intel Xeon).", "r²SCAN relaxation in our DFT code, 2 runs (54 to 154 atoms): 77 to 523 s each on 16 vCPUs (AMD EPYC).", "r²SCAN single point in our DFT code (54 atoms): 91 s on 16 vCPUs (AMD EPYC).", "r²SCAN single point in our DFT code, 2 runs (154 to 188 atoms): 151 to 266 s each on 60 vCPUs (Intel Xeon).", "r²SCAN relaxation in our DFT code (188 atoms): 286 s on 60 vCPUs (Intel Xeon)."]}